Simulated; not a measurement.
{"formula": "Zr2AgIn", "space_group": "I4/mmm", "property": "magnetic ground state among collinear orders", "method": {"name": "r²SCAN", "program": "dft", "known_error": "On metals with no moment on V to Ni or in an f shell in our tests, it told rightly whether a magnet has a net moment or is an antiferromagnet in 4 of 7, gave moments to 7 of 18 that have no magnetic order, and made weak magnets' moments several times too large. Its competing phases and elements may have used any of our builds. Put on one zero, their energies agreed within 0.13 meV per atom in nine of ten, but about one magnetic run in fifty ended in another state."}, "notes": ["The moments are spins alone, and a site's is that within a sphere whose radius is about 0.4 of its atom's shortest bond."], "caution": "Some of these results are doubtful; see the notes after them.", "values": {"magnetic_order": "antiferromagnetic", "kind_of_order_is_decided_in_this_method": false, "net_moment_μB_per_formula_unit": 0.0, "site_moments_μB": {"Zr": [0.46, -0.46]}, "list_of_orders": [{"order": "the ground state's order (spins opposed in none of the Zr–Zr pairs at 3.14 Å and all at 4.27 Å)", "energy_meV_per_magnetic_atom": -2.9}, {"order": "parallel spins", "energy_meV_per_magnetic_atom": 0}, {"order": "spins opposed in half of the Zr–Zr pairs at 3.14 Å and half at 4.27 Å (0.3 μB on Zr)", "energy_meV_per_magnetic_atom": 4.0}, {"order": "spins opposed in half of the Zr–Zr pairs at 3.14 Å and none at 4.27 Å (0.3 μB on Zr)", "energy_meV_per_magnetic_atom": 8.9}]}, "structure": {"cell": {"a": 4.428, "c": 8.577}, "sites": [["Zr", "4d", 0, 0.5, 0.25], ["Ag", "2a", 0, 0, 0], ["In", "2b", 0, 0, 0.5]], "relaxed_in": "r²SCAN", "starting_structure": "a calculated one from the Alexandria database"}, "ground_state": {"method": "r²SCAN", "program": "dft", "energy_above_hull_meV_per_atom": 52}, "notes_on_the_results": {"notes": ["By their coarse meshes of k-points, the list's energies can be several meV off.", "The magnetic order is undecided, since the lowest states are too close to rank with confidence. One of them has a net moment of 1.4 μB per formula unit, and the values are for another. Spins are parallel out to 3.13 Å, and opposed in all of the Zr–Zr pairs at 4.29 Å and in none at 4.43 Å. The spins form alternating (001) layers, 4.3 Å apart. DFT often gives a metal weak moments that the real one lacks, so this one's may not be real.", "This is the lowest state found from ten collinear starts. The list's distances and energies, per Zr, are from rougher runs with fewer k-points, on the structure relaxed from parallel spins. With the two compared states relaxed and with the full k-points, this state lies 0.3 meV per Zr below parallel spins. The list leaves out the state without moments, which lies at +9.7."]}}